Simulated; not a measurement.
{"formula": "Li2IBr", "space_group": "P3m1", "property": "refractive index and optical absorption", "method": {"name": "r²SCAN with spin–orbit coupling, by independent particles, with the shift that would give HSE06's gap without the coupling, and without excitons, local fields or phonons", "program": "dft", "known_error": "In our tests it missed 15 measured gaps of compounds of Tl, Pb or Bi by 0.4 eV on average, mostly too low, and eight refractive indices were 4% too high."}, "notes": ["Each transition is smeared by 0.1 eV, which limits how well an onset is placed.", "The onsets rest on HSE06's gap, which is too narrow in such halides, and leave out excitons, which lower a real edge and so take back part of that error. In our tests on five, that gap lay from 1.5 eV under the measured edge of absorption to 0.3 above it.", "The remaining notes are on the crystal's structure and ground state.", "The gap of a halide in r²SCAN+rVV10 is typically 25 to 35% too narrow, by our tests.", "With spin–orbit coupling a gap in r²SCAN+rVV10 is usually too narrow, so it needn't be nearer the real one than the gap without."], "values": {"refractive_index_at_long_wavelengths": 1.75, "electronic_permittivity": 3.07, "refractive_index_at_589_nm": 1.79, "refractive_index_at_589_nm_by_polarisation": {"across c": 1.78, "along c": 1.79}, "birefringence_at_long_wavelengths": 0.007, "birefringence_at_589_nm": 0.009, "abbe_number": 31, "onset_of_direct_absorption_at_1_per_μm_eV": 5.16, "onset_above_band_gap_eV": 0.32, "onset_of_direct_absorption_at_10_per_μm_eV": 6.4, "direct_absorption_at_589_nm_per_μm": 0, "efficiency_of_an_ideal_solar_cell_0.5_μm_thick_by_direct_absorption_percent": 0.0}, "structure": {"cell": {"a": 4.325, "c": 6.963}, "sites": [["Li", "1a", 0, 0, 0], ["Li", "1b", "1/3", "2/3", 0.4524], ["I", "1a", 0, 0, 0.6005], ["Br", "1b", "1/3", "2/3", 0.0937]], "relaxed_in": "r²SCAN+rVV10", "starting_structure": "a calculated one from the Materials Project"}, "ground_state": {"method": "r²SCAN+rVV10", "program": "dft", "energy_above_hull_meV_per_atom": 19, "magnetic_order": "none"}, "notes_on_the_results": {"notes": ["Every transition is moved up by 0.40 eV, which without the coupling would make the least direct gap 5.17 eV, as in HSE06. The coupling narrows r²SCAN's least direct gap by 0.33 eV, to 4.43 eV, which the shift makes 4.83 eV. It narrows r²SCAN's band gap by 0.33 eV, and the same change turns the 5.17 eV in HSE06 into 4.83 eV.", "Direct absorption that is under 1 per μm, but can still matter in a thick piece, begins at the least direct gap of 4.83 eV.", "Some polarisation reaches 1 per μm at 5.07 eV, and at 5.21 eV all of them do, a spread of 0.14 eV. By axis, it is first reached at 5.07 eV across c and 5.21 eV along c.", "Up to 12 eV, the mean ε₂, smoothed by 0.1 eV, has a peak of 6.0 at 8.3 eV.", "Without the coupling, by the same functional and shift, absorption would reach 1 per μm at 5.31 eV, which is 0.14 eV above its band gap of 5.17 eV; the spread between polarisations would be 0.37 eV; the index at 589 nm would be 1.78; the Abbe number would be 32.0; a film's efficiency would be 0.0%."]}, "run_times": {"this_property": ["r²SCAN single point, 2 runs (4 atoms): 6 s (108 k-points) and 7 s (450 k-points) on 4 vCPUs (Intel Xeon).", "r²SCAN single point with band energies, 2 runs (4 atoms, 108 k-points): 6 s (bands at 3 k-points) and 11 s (bands at 69 k-points) on 4 vCPUs (Intel Xeon).", "HSE06 single point with band energies (4 atoms, 75 k-points, bands at 1 k-point): 7 s on 16 vCPUs (Intel Xeon).", "r²SCAN+SOC single point with band energies (4 atoms, 108 k-points, with a search for the band edges over many further k-points): 8 s on 16 vCPUs (Intel Xeon).", "r²SCAN+SOC single point with independent-particle optics (4 atoms, 144 k-points, 31,104-point k-mesh for the optics, 72 bands): 5.6 min on 16 vCPUs (Intel Xeon).", "r²SCAN single point with independent-particle optics (4 atoms, 144 k-points, 31,104-point k-mesh for the optics, 36 bands): 75 s on 16 vCPUs (Intel Xeon).", "r²SCAN single point with independent-particle optics (4 atoms, 196 k-points, 36 bands, k·p interpolation between the k-points): 29 s on 4 vCPUs (Intel Xeon).", "Together these used 2.0 vCPU-hours."]}}